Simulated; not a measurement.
{"formula": "CsHg2AlSe4", "space_group": "I222", "property": "orbital make-up of the electronic states", "method": {"name": "r²SCAN+rVV10, with Löwdin's projections of the states", "program": "our DFT code", "known_error": "In our tests on 61 crystals, our DFT code and VASP agreed within 0.05 eV on a centre and 1 point on a share nine times in ten, but another choice of orbitals often changes a share by 10 to 60% of itself, and typically moves a centre by 0.1 eV, or by 0.3 for an early metal's d and 0.7 for a metal's p."}, "notes": ["Our DFT code projects the states on free atoms' orbitals, made orthogonal by Löwdin's method, and our own script averages over energy, so counts and shares are approximate.", "A shell's centre is the mean energy of the middle 80% of its filled states, over all its element's atoms, and its marks are the means around their 10% and 90% points. Its count includes its share of the bonds, so a formally empty shell has one too.", "Energies are from the valence-band top, and states are counted down to −17 eV. A shell may have gaps between its marks, so its centre is a mean and needn't be a level. Weight in a distant band can pull a mark far out, and the centre too.", "The shares of the highest filled and the lowest empty state are means over any states that are degenerate with them. Those within 0.3 eV can differ, since a flatter band nearby can outweigh that state.", "The empty d shell of Cs isn't projected on, so the other atoms' shares take in part of that weight.", "These states are calculated without spin–orbit coupling, which would split Cs 5p, Hg 5d and Se 4p.", "The remaining notes are on the crystal's structure and ground state.", "The gap in r²SCAN+rVV10 is typically 20 to 30% too narrow, by our tests."], "caution": "Some of these results are doubtful; see the notes after them.", "structure": {"cell": {"a": 6.664, "b": 8.314, "c": 9.054}, "sites": [["Cs", "2a", 0, 0, 0], ["Hg", "4j", 0, 0.5, 0.1734], ["Al", "2c", 0, 0, 0.5], ["Se", "8k", 0.1998, 0.1752, 0.3483]], "relaxed_in": "r²SCAN+rVV10", "starting_structure": "a calculated one from the Alexandria database"}, "values": {"filled_shells": {"Cs 5p": {"electrons_per_atom": 6.0, "centre_eV": -7.16, "lower_mark_eV": -7.2, "upper_mark_eV": -6.7}, "Hg 5d": {"electrons_per_atom": 9.9, "centre_eV": -6.39, "lower_mark_eV": -6.9, "upper_mark_eV": -5.7}, "Al 3p": {"electrons_per_atom": 1.7, "centre_eV": null, "lower_mark_eV": null, "upper_mark_eV": -1.4}, "Se 4p": {"electrons_per_atom": 4.8, "centre_eV": -1.56, "lower_mark_eV": -4.6, "upper_mark_eV": -0.3}}, "shares_within_0.3_eV_of_the_valence_band_top_percent": {"Se 4p": 94, "Hg 5d": 2, "the rest": 4}, "shares_within_0.3_eV_of_the_conduction_band_bottom_percent": {"Se 4p": 34, "Hg 5d": 4, "the rest": 61}, "shares_of_the_highest_filled_state_percent": {"Se 4p": 95, "Hg 5d": 3, "the rest": 2}, "shares_of_the_lowest_empty_state_percent": {"Se 4p": 30, "Hg 5d": 5, "the rest": 65}}, "ground_state": {"method": "r²SCAN+rVV10", "program": "our DFT code", "energy_above_hull_meV_per_atom": 28, "magnetic_order": "none"}, "notes_on_the_results": {"notes": ["Part of Al 3p lies far down, among the s bands, which pull its lower mark down to −12.3 eV, and can pull its centre too, which comes out at −5.51 eV, so neither is given as a value.", "The highest energy at which Cs 5p holds most of the states is −7.07 eV, with no empty range between that and the next filled states.", "The rest of the states lies in shells that aren't named, such as most elements' outer s, or in no orbital, as between the atoms. At the conduction-band bottom it is so large that the named shells are a poor description. Most metals' empty p shells aren't projected on, so their neighbours' counts and shares take in part of that weight."]}, "run_times": {"this_property": ["Our DFT code, r²SCAN+rVV10 single point with density of states (8 atoms, 5×5×5 k-mesh, 11×11×11 k-mesh for the density of states): 48 s on 16 vCPUs (Intel Xeon)."]}}